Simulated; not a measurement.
{"formula": "Y3Mg3CuAgAu", "space_group": "P-6", "property": "orbital make-up of the electronic states", "method": {"name": "r²SCAN, with Löwdin's projections of the states", "program": "our DFT code", "known_error": "In our tests on 61 crystals, our DFT code and VASP agreed within 0.05 eV on a centre and 1 point on a share nine times in ten, but another choice of orbitals often changes a share by 10 to 60% of itself, and typically moves a centre by 0.1 eV, or by 0.3 for an early metal's d and 0.7 for a metal's p."}, "notes": ["Our DFT code projects the states on free atoms' orbitals, made orthogonal by Löwdin's method, and our own script averages over energy, so counts and shares are approximate.", "A shell's centre is the mean energy of the middle 80% of its filled states, over all its element's atoms, and its marks are the means around their 10% and 90% points. Its count includes its share of the bonds, so a formally empty shell has one too.", "Energies are from the Fermi level, and states are counted down to −12 eV, or −17 for Y 4d. A shell may have gaps between its marks, so its centre is a mean and needn't be a level. Weight in a distant band can pull a mark far out, and the centre too.", "Densities of states are of both spins, and are converged to about 5%, except beside narrow peaks and in dips. Those at the Fermi level are averaged over about 0.1 eV, so beside a steep edge they take in its tail.", "The d shell of Y is wide enough to take in part of the neighbours' states, so its weight in the filled states and at the Fermi level can be too high.", "These states are calculated without spin–orbit coupling, which would split Au 5d."], "caution": "Some of these results are doubtful; see the notes after them.", "values": {"filled_shells": {"Y 4d": {"electrons_per_atom": 2.3, "centre_eV": -1.76, "lower_mark_eV": -5.1, "upper_mark_eV": -0.2}, "Cu 3d": {"electrons_per_atom": 9.8, "centre_eV": -3.12, "lower_mark_eV": -3.4, "upper_mark_eV": -2.8}, "Ag 4d": {"electrons_per_atom": 9.8, "centre_eV": -5.35, "lower_mark_eV": -5.6, "upper_mark_eV": -5.0}, "Au 5d": {"electrons_per_atom": 9.6, "centre_eV": -5.21, "lower_mark_eV": -5.5, "upper_mark_eV": -4.8}}, "states_at_the_fermi_level_per_eV_per_atom": 0.72, "mean_states_per_eV_per_atom_in_ranges_from_the_fermi_level": {"−1.5 to 0 eV": 0.53, "−0.3 to 0 eV": 0.85, "0 to 0.3 eV": 0.73, "0 to 1.5 eV": 0.64}, "shares_at_the_fermi_level_percent": {"Y 4d": 57, "Cu 3d": 1, "Au 5d": 1, "Ag 4d": 1, "the rest": 40}, "states_at_the_fermi_level_per_eV_per_atom_of_its_element": {"Y 4d": 1.23, "Cu 3d": 0.073, "Ag 4d": 0.048, "Au 5d": 0.063}}, "structure": {"cell": {"a": 7.587, "c": 4.063}, "sites": [["Y", "3j", 0.4126, 0.007, 0], ["Mg", "3k", 0.2383, 0.2378, 0.5], ["Cu", "1a", 0, 0, 0], ["Ag", "1d", "1/3", "2/3", 0.5], ["Au", "1f", "2/3", "1/3", 0.5]], "relaxed_in": "r²SCAN", "starting_structure": "a calculated one from the Open Quantum Materials Database"}, "ground_state": {"method": "r²SCAN", "program": "our DFT code", "energy_above_hull_meV_per_atom": 0, "magnetic_order": "none"}, "notes_on_the_results": {"notes": ["Within 1.5 eV of the Fermi level the density of states, per eV and atom and averaged over about 0.1 eV, is highest (1.02) at the upper end of that range. Within 1.5 eV of the Fermi level it is lowest (0.23) at −1.35 eV.", "The rest of the states lies in shells that aren't named, such as most elements' outer s, or in no orbital, as between the atoms. At the Fermi level it is so large that the named shells are a poor description. Most metals' empty p shells aren't projected on, so their neighbours' counts and shares take in part of that weight."]}, "run_times": {"this_property": ["Our DFT code, r²SCAN single point with density of states (9 atoms, 324 k-points, 1,600-point k-mesh for the density of states): 27 s on 16 vCPUs (AMD EPYC)."]}}